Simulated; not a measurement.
{"formula": "Hf3Cr2Ga6", "space_group": "Pmmn", "property": "magnetic moments under pressure", "method": {"name": "r²SCAN, from cells of slightly less and more volume with the shape and atoms relaxed, at 0 K", "program": "dft", "known_error": "In our tests of r²SCAN on three strongly magnetic metals, the net moment's fall with pressure was within 12% of the measured one in two of them, but three times too small in YFe₂, and in 29 crystals whose d ln m/d ln V was 1 or more, another meta-GGA found no magnetic order in half, and typically differed by a factor of two in the rest."}, "notes": ["The values leave out spin–orbit coupling.", "The remaining notes are on the crystal's structure and ground state.", "r²SCAN puts the magnetic metals Cr, Fe and Co too low in energy beside many of their compounds, so one that has been made can seem unstable, most of all where that element is among its competing phases.", "r²SCAN can give a metal moments that are too large, or that the real one lacks, and can choose the wrong order."], "values": {"log_moment_slope_with_log_volume": 1.27, "hydrostatic_bulk_modulus_GPa": 111}, "structure": {"origin_choice": 2, "cell": {"a": 5.373, "b": 8.762, "c": 7.786}, "sites": [["Hf", "2a", 0.25, 0.25, 0.2341], ["Hf", "4e", 0.25, 0.5319, 0.6417], ["Cr", "4c", 0, 0, 0], ["Ga", "2a", 0.25, 0.25, 0.8726], ["Ga", "2b", 0.25, 0.75, 0.9167], ["Ga", "4e", 0.25, 0.558, 0.2728], ["Ga", "4f", 0.0092, 0.25, 0.551]], "relaxed_in": "r²SCAN", "starting_structure": "a calculated one from the Materials Project"}, "ground_state": {"method": "r²SCAN", "program": "dft", "energy_above_hull_meV_per_atom": 1, "magnetic_order": "antiferromagnetic"}, "notes_on_the_results": {"notes": ["With 2% less and more volume (steps of 0.02 in ln V), and the shape and atoms relaxed, in the same magnetic order, the pressure changes by +2.31 and −2.14 GPa, which is a bulk modulus of 111 GPa. Each 1% of volume changes a by 0.33%, b by 0.33% and c by 0.34%.", "The integral of the spin density's size, which is 0.69 μB per atom, changes by −2.69% when squeezed and by +2.37% when stretched, so d ln m/d ln V is 1.27."]}, "run_times": {"this_property": ["r²SCAN relaxation in a fixed cell, 8 runs (22 atoms, 240 k-points, spin-polarised): from 70 s (2 steps) to 3.4 min (4 steps) on 16 vCPUs (AMD EPYC), summing to 18 min."]}}